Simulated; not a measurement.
{"formula": "CaLa4Al5", "space_group": "P4/mmm", "property": "optical response and colour of a metal", "method": {"name": "r²SCAN", "program": "dft", "known_error": "In our tests on 21 metals, its reflectance near 633 nm missed the measured one by 4 percentage points in the median, but by 19 to 28 in copper, TiN and AuAl₂, and in an earlier test by 38 in VN."}, "notes": ["The spectrum is that of independent particles, without local fields or spin–orbit coupling. The free electrons' damping isn't calculated, but taken as 0.1 eV. The transitions between bands are smeared by 0.1 eV, and their lifetimes, which would smooth peaks and dips, are left out.", "A reflectance is a flat surface's at normal incidence, and the colour is that of its mirror reflection in daylight. They and ε are means over polarisations. The film is free-standing and has that mean ε, and the sunlight is AM1.5G. The sphere is far smaller than the wavelength, and a value for a range is a mean over photon energy.", "r²SCAN misplaces the f levels of La, so the transitions from or to them are unreliable.", "The lowest plasmon is taken as the first energy at which ε₁ rises through zero with an ε₂ under 2, or under 5 if that zero is sharp. The strongest peak of energy loss can lie far higher. Over 8 eV ε₁ often grazes zero, so the plasmon can be many eV wide, and another zero could have counted. Its energy hasn't been tested against measurement."], "caution": "The crystal's structure or ground state is in some doubt; see the notes after the results.", "values": {"unscreened_plasma_energy_of_free_electrons_eV": 2.98, "least_unscreened_plasma_energy_over_polarisations_eV": 2.66, "polarisation_of_plasmon_and_onset": "across c", "lowest_plasmon_eV": 11.96, "interband_onset_eV": null, "reflectance_percent": {"450 nm": 67, "550 nm": 60, "633 nm": 60, "650 nm": 60}, "permittivity_at_633_nm": {"ε1": -2.7, "ε2": 26}, "interband_ε2": {"0.5 eV": 22, "0.75 eV": 24, "1 eV": 34, "1.25 eV": 40, "1.5 eV": 35, "2 eV": 25, "3 eV": 11, "5 eV": 4.3}, "plasmonic_quality_−ε1/ε2_at_633_nm": 0.1, "colour_CIELAB": {"L*": 82, "a*": 0, "b*": -5, "C*": 5}, "sunlight_absorbed_by_an_opaque_piece_percent": 39, "daylight_through_a_10_nm_film_percent": 17, "width_of_hyperbolic_range_eV": 0.0, "absorption_of_a_small_sphere_in_water_um2_per_um3": {"400 to 700 nm": 13, "700 to 1350 nm": 3.7}, "mean_interband_ε2_from_800_to_2500_nm": 31}, "structure": {"cell": {"a": 3.752, "c": 19.378}, "sites": [["Ca", "1a", 0, 0, 0], ["La", "2g", 0, 0, 0.1948], ["La", "2g", 0, 0, 0.3987], ["Al", "1d", 0.5, 0.5, 0.5], ["Al", "2h", 0.5, 0.5, 0.0902], ["Al", "2h", 0.5, 0.5, 0.2968]], "relaxed_in": "r²SCAN", "starting_structure": "a guess, made by putting other elements into a known structure and scaling its cell"}, "ground_state": {"method": "r²SCAN", "program": "dft", "energy_above_hull_meV_per_atom": 112, "magnetic_order": "none"}, "notes_on_the_results": {"notes": ["The free electrons' plasma energy is 2.98 eV (3.1 across c and 2.7 along c). The plasmon is given for light polarised across c, where the crystal conducts best. That polarisation's ε₁ first rises through zero at 0.53 eV, but with an ε₂ of 23 that is too damped to count as a plasmon. The lowest zero that is sharp, or has little loss, is the plasmon at 11.96 eV.", "Up to 8 eV, the mean ε₂ of the transitions between bands has local peaks of 40 at 1.3 eV and 5.7 at 6.0 eV. For light polarised across c, the ε₂ of the transitions between bands is already over 1 at 0.3 eV, the lowest energy that is looked at, so no onset is given. A clear window, in which it stays under 1 just above the plasmon, is looked for only where the plasmon lies under 5 eV.", "Between 0.5 and 5 eV, a small sphere of it in water absorbs with its most prominent peak at 4.52 eV, where its cross-section for each volume is 120 μm² per μm³ and ε is −2.9 + 3.2i. The sphere's plasmon needs ε₁ near −3.5 and a small ε₂.", "From 1.54 eV to 1.67 eV, ε₁ is negative for one polarisation and positive for another, and that is the widest of several such stretches. But to count as hyperbolic it has to be larger in size than ε₂ in both, and no such range is 0.05 eV wide. Within that stretch it comes nearest at 1.64 eV, where ε is 0.62 + 34i across c and −0.48 + 29i along c.", "The remaining notes are on the crystal's structure and ground state.", "The crystal's relaxation moved far from the starting structure."]}, "run_times": {"this_property": ["r²SCAN single point with independent-particle optics (10 atoms, 256 k-points, 128-point k-mesh for the optics, 166 bands, k·p interpolation between the k-points): 2.0 min on 4 vCPUs (AMD EPYC)."]}}